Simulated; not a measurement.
{"formula": "GeS", "space_group": "Pnma", "property": "point defect", "of": {"defect": "Sm on Ge's site"}, "method": {"name": "HSE06 supercell at one k-point, with the atoms held where r²SCAN+rVV10 left them after a search in PBEsol, and corrected for its size, with the 4f electrons of Sm held in the core, as many as Sm³⁺ has", "program": "VASP 6.6.1, with our DFT code for the band gap and the permittivities, and pydefect 0.10.1 for the correction", "known_error": "This sort of defect wasn't checked systematically, but donors' levels deeper than 0.1 eV were 0.3 eV from measured ones on average, and anion vacancies' 0.5 eV; any level at which the 4f shell of Sm gains or loses an electron is missing, and so is any charge that needs one."}, "notes": ["Charges from +1 to −1 were calculated, in a supercell of 48 atoms whose images lie 9.6 Å apart. There, at one mean-value k-point, away from Γ, VASP relaxed seven defect structures with PBEsol, and then, with r²SCAN+rVV10, the best at each charge that the defect held. A relaxation stops, often at its first step in the second functional, once it is predicted to gain under 4 meV more in the first or 8 meV in the second, and that gain is counted. One that runs out of steps may have up to 50 meV left. The size correction (after Kumagai and Oba) uses a static permittivity of 16 to 20 by axis.", "The 4f electrons of Sm are held in the core, so any band edge, level or trapping that they would bring is left out.", "A DX centre isn't ruled out, since the search has missed that deep state of charge −1 in other such donors. Only the nearest neighbours are listed, so longer bonds may be left out.", "A shallow level's depth isn't the hybrid's own, since the model takes its mass and permittivity from the study in r²SCAN.", "The remaining notes are on the crystal's structure and ground state.", "The gap in r²SCAN+rVV10 is typically 20 to 30% too narrow, by our tests."], "caution": "Some of these results are doubtful; see the notes after them.", "structure": {"cell": {"a": 10.573, "b": 3.605, "c": 4.424}, "sites": [["Ge", "4c", 0.1244, 0.25, 0.1302], ["S", "4c", 0.3476, 0.25, 0.9902]], "relaxed_in": "r²SCAN+rVV10", "starting_structure": "a measured one from the Crystallography Open Database"}, "values": {"host_band_gap_eV": 1.69, "stable_charges": [1, 0], "further_charges_may_be_stable": true, "transition_levels": [{"charges": "+1/0", "above_valence_band_eV": 1.66, "below_conduction_band_eV": 0.03, "kind": "shallow donor"}]}, "ground_state": {"method": "r²SCAN+rVV10", "program": "our DFT code", "energy_above_hull_meV_per_atom": 20, "magnetic_order": "none"}, "notes_on_the_results": {"notes": ["VASP then ran HSE06 on two of the defect's structures and on the perfect cell, with the atoms held. Those are the states that were stable in r²SCAN or might become so, and the hybrid hasn't tested any other charge. The valence-band top is the perfect cell's highest level, moved by r²SCAN's step from its k-point to the true top, and the gap of 1.7 eV is HSE06's by our DFT code.", "As the Fermi level rises through the gap, the defect's charge goes from +1 to 0. (+1/0) is shallow: no deeper state of its electron was found, and a hydrogen-like model with a calculated band mass of 0.74 free-electron masses binds it by roughly 0.032 eV. No negative state was found to be stable in the gap.", "Counting from the valence-band top, the study from r²SCAN+rVV10's energies, in the same gap, has (+1/0) shallow, about 0.032 eV from the conduction-band bottom by a hydrogen-like model.", "At a charge of +1, it has 6 S at 2.80 to 3.11 Å and 2 Ge at 3.07 Å, where Ge had 3 S at 2.43 Å, and lies 0.6 Å off the site.", "In HSE06 some of the charge is in a band at a charge of 0, so that state is left out.", "These further numbers aren't settled. A state at a charge of 0 isn't counted, since some of the charge is in a band. If it is counted, then by HSE06's own states, at +1 and 0, (+1/0) lies 0.05 eV inside the conduction band. The energy of so spread an electron depends on the cell. At its one k-point, the perfect crystal's lowest empty level lies 0.27 eV above the conduction-band bottom, and the electron gains up to 0.13 eV by exchange with itself."]}, "run_times": {"this_property": ["Our DFT code, r²SCAN single point, 2 runs (8 atoms): 4 s (60 k-points) and 7 s (240 k-points) on 4 vCPUs (AMD EPYC).", "Our DFT code, r²SCAN single point with band energies, 3 runs (8 atoms): from 4 s (60 k-points, bands at 14 k-points) to 10 s (60 k-points, bands at 100 k-points) on 4 vCPUs (AMD EPYC), summing to 21 s.", "Our DFT code, HSE06 single point with band energies (8 atoms, 96 k-points, bands at 3 k-points): 56 s on 16 vCPUs (AMD EPYC).", "Our DFT code, r²SCAN DFPT Γ-point phonons, permittivity and Born charges with their ground state (8 atoms, 120 k-points, 576-point k-mesh for the density and further k-points of its own for the field's response): 55 s on 16 vCPUs (AMD EPYC).", "pydefect, finite-size charge corrections, 7 runs: 2 s each on 4 vCPUs, summing to 14 s.", "Its runs, timed or not, include those on the perfect crystal, and the semilocal search for the defect's structures."]}}